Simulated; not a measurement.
{"defect": "a vacancy of O", "place": "4.6 Å into the amorphous HfO₂ from interface 3, the second interface of SiO₂ with HfO₂", "stack": "HfO₂/SiO₂ on Si(001)", "series": ["the O vacancy in a stack of HfO₂/SiO₂ on Si(001), by its depth at interface 3, the second interface of SiO₂ with HfO₂"], "model": "The clean cell has 289 atoms and is 10.9 × 10.9 Å in the plane. It repeats 16 Å of Si, 6 Å of amorphous SiO₂, 10 Å of amorphous HfO₂ and 6 Å of amorphous SiO₂, with no vacuum. The cell is a periodic stack of 16 Å of Si(001), at its own r²SCAN lattice in the plane, and 10 Å of amorphous HfO₂, of about 9.5 g/cm³, with 6 Å of amorphous SiO₂ between them on each side. The channel's two faces have 24 Si–O and 4 Si–H bonds, and 2 Si–Si between their own atoms. The film has just enough oxygen to close every shell. The learned potentials NEP89 and PET-MAD melted the film and cooled it over about 160 ps, with restraints that kept the faces' chosen bonds, the layers and a small dipole, and kept it from crystallising. It was chosen from several such quenches for a clean gap and a weak field in the channel, in r²SCAN. r²SCAN made and undid 24 defects in it, to let it settle, and relaxed its atoms and its period. A real interface has many local structures, and this is only one model.", "method": "Plane-wave PAW DFT in our DFT code, with waves that fade out about a cutoff of 510 eV and end at 561, the one k-point (¼, ¼, ¼) and 0.01 eV of Gaussian smearing. The meta-GGA r²SCAN and the screened hybrid HSE06 each relaxed all the atoms, at a fixed lattice. The learned potential PET-MAD, which knows no charge, relaxed 96 starts near this site and proposed 3 forms. Rough neutral single points, and then the relaxed states' orbitals, suggested which charges could be stable with the Fermi level between about -1.6 and 2.3 eV on HSE06's scale below. No charge past ±4 was tried, nor past ±2 in a cell that differs from the clean one only by an O atom or an added H. r²SCAN relaxed the likeliest forms, and some that were built by rule, with the charge +2, +1, 0 or −1. In each charge that it held, it also relaxed any new form among the lowest two that another learned potential found from those forms and 32 or more distortions. That search had two rounds, whose starts and forms are counted together, repeats included. The second had more and other distortions, and handed up to twice as many forms to r²SCAN. In the end each charge's Gaussian was moved across the layers from the defect's centre, by its fitted dipole over that charge and by 4 Å at most. The dipole was fitted again there, and that correction is the one used unless it gave a lower energy. The forms were then ranked again. HSE06 relaxed the lowest of them and further starts, with the charge +2, +1, 0 or −1. Each charge's lowest state was then solved again, in every functional, with a free spin and a search for lower electronic states. A charge counts only if it stays at the defect. Its periodic images are removed by this study's own solution of Komsa and Pasquarello's model, with a Gaussian charge and a fitted dipole between layers of calculated permittivity, lined up at the far atoms. As a check, HSE06 relaxed each state again in a cell of twice the area, without that search. A layer's band edges are calculated apart, in the same functional on a k-mesh, and lined up by the potential at its inner atoms. They are the bulk material's, and lack a thin layer's confinement, though a monolayer's are those of the lone sheet. A crystal's have r²SCAN's shift from spin–orbit coupling, which nothing else has, and a glass's lie in the tails of its bands. No energy has vibrations or temperature.", "known_errors": "Against 10 measured levels of dangling bonds at Si and SiC under SiO₂, HSE06 was 0.58 eV off on average (28% of the gap). That failed our check, as it did no better between like cases than predicting no change. On Si its +1/0 levels were on average 0.31 eV too low (28%), and its 0/−1 levels 0.13 eV too high (12%). On SiC those of a C adatom over a second-layer C, which may not be the measured centre, were 2.01 eV too high (62%). Against 46 measured levels of main-group defects in bulk crystals, placed in the middle of such stacks' channels, HSE06 gave a value for 43, and was 0.13 eV off on average (7% of the gap). That missed our marks, but beat predicting no change between like cases. Against 24 measured levels of transition metals placed likewise, HSE06 was 0.18 eV off on average (13% of the gap). That passed our check. Against 9 measured levels in insulators, which are less surely assigned, HSE06 gave a value for 7, and was 0.54 eV off on average (8% of the insulator's calculated gap), mostly too low. That missed our marks, but beat predicting no change between like cases. Against 36 measured valence offsets at insulators, HSE06 was 0.73 eV off on average (36% of their size), mostly too low. That missed our marks, but beat predicting no change between like cases. HSE06's isotropic hyperfine couplings were a median of 22% from 9 measured ones. That missed our marks, but beat predicting no change between like cases. This stack's HSE06 barrier for holes from Si into amorphous SiO₂, as a mean over its interfaces, is 0.61 eV (14%) under the median of 4 laboratories' measurements. This stack's HSE06 barrier for holes from amorphous HfO₂ into amorphous SiO₂, as a mean over its interfaces, is 0.54 eV (53%) under the median of 2 laboratories' measurements. This stack's HSE06 barrier for electrons from the valence edge of Si into amorphous SiO₂, as a mean over its interfaces, is 0.63 eV (15%) under the median of 2 laboratories' measurements. A 4×4 k-mesh moved r²SCAN's formation energies of seven defects by up to 0.03 eV (about 1%) in a stack on Si that is 12 Å wide, and a Si vacancy's by 0.18 eV (about 5%) in one of 11 Å. The search for forms had one round unless the method says two, and it can miss a lower one, above all in a glass. After one round, a harder search put some charge over 0.1 eV lower in r²SCAN in 18 of 70 random defects, by 0.55 eV on average (19% of those formation energies) and up to 1.3. After two, a third round did so in 8 of 50 others, by 0.47 eV on average (23% of those formation energies) and up to 1.0. A state with fewer than two unpaired electrons had our DFT code's light search for lower electronic states, and its standard one lowered none of 180 such states. In 139 defects, VASP's r²SCAN levels on the same structures differed by 0.02 eV on average (0.8% of the first layer's HSE06 gap).", "notes": ["In HSE06 these atoms have left their sites in the clean stack, by up to 2.1 Å: in charge +2, Hf204. The energies and levels of such a charge include that rearrangement.", "In HSE06's charge +2 the stack has rebonded well beyond the defect, and an atom over 5 Å away has moved by over 1 Å. Its energy and levels include that rearrangement.", "In HSE06's charge +2 the atoms that have moved or rebonded reach nearly or right across the cell, so that form may need its own periodic images. A cell of twice the area gave no check of it.", "No vacancy was annealed. An ionic glass can close up around an ionised one, so charge +2 may reach lower forms, which would raise its levels. In two bulk cells of amorphous IGZO, anneals gained 0.5 to 0.9 eV, though much of that may have been the glass's own ageing.", "The defect may have further levels in its own layer's wider gap, since a charge whose orbital lies in the bands of Si can't be kept on it here."], "conventions": "Edges, levels and orbitals count from each functional's own valence edge of Si, where that layer comes nearest to the defect. A formation energy has the Fermi level there, and exchanges atoms with O₂ molecules. Atoms keep their numbers in the clean stack. The near atoms' places count from the defect's centre, with z across the layers. Each is at its periodic image nearest that, so a bond may cross the cell's edge. An IAO charge is an atom's charge in our DFT code's intrinsic atomic orbitals. A distortion includes any shift of whole layers against each other, which so small a cell can exaggerate.", "the_site_in_the_clean_stack_in_HSE06": {"atoms": [{"atom": "O193", "bonds_angstrom": ["Hf 2.017", "Hf 2.032", "Hf 2.321"], "bond_angles_degrees": [103.0, 117.1, 129.6], "iao_charge": -0.78}], "distances_between_its_neighbours_angstrom": [3.4, 3.66, 3.72]}, "band_edges_eV": {"HSE06": {"Si": {"valence": 0.0, "conduction": 1.13}, "amorphous HfO₂": {"valence": -3.23, "conduction": 2.33}, "amorphous SiO₂": {"valence": -3.86, "conduction": 3.62}}, "HISS": {"Si": {"valence": 0.0, "conduction": 1.41}, "amorphous HfO₂": {"valence": -3.65, "conduction": 2.71}, "amorphous SiO₂": {"valence": -4.38, "conduction": 4.17}}, "TASK": {"Si": {"valence": 0.0, "conduction": 1.0}, "amorphous HfO₂": {"valence": -2.97, "conduction": 2.35}, "amorphous SiO₂": {"valence": -3.63, "conduction": 4.87}}, "r²SCAN": {"Si": {"valence": 0.0, "conduction": 0.76}, "amorphous HfO₂": {"valence": -2.71, "conduction": 1.73}, "amorphous SiO₂": {"valence": -3.27, "conduction": 3.09}}, "G₀W₀ from HSE06, in the bulk crystal, on HSE06's scale, with no like correction to the defect's levels": {"known_error": "G₀W₀'s edges aren't shown to be better than the hybrids'. It has no vertex terms or vibrations, its gap of Si is 1.41 eV, or 26% over the 1.12 measured at room temperature, and a start from r²SCAN made seven crystals' gaps 6 to 15% narrower.", "Si": {"valence": -0.55, "conduction": 0.86}}}, "lowest held charges as the Fermi level rises through the gap of Si": {"HSE06": ["+2", "0"], "HISS": ["+2", "0"], "TASK": ["+2", "0"], "r²SCAN": ["+2", "0"]}, "charge_transition_levels": [{"charges": "+2/+1", "against Si": {"in the gap": ["HSE06", "HISS", "TASK", "r²SCAN"]}, "in_HSE06": {"both_charges_can_be_the_lowest": false, "mass_weighted_distortion_angstrom_root_u": 38.5, "note": "The two charges differ in their bonds, so the distortion and any relaxation energy include that rebonding, which may have a barrier.", "from the edges of Si, eV": {"under_conduction": 0.04}, "from the edges of amorphous HfO₂, eV": {"over_valence": 4.31, "under_conduction": 1.24}, "from the edges of amorphous SiO₂, eV": {"over_valence": 4.94, "under_conduction": 2.53}}}, {"charges": "+2/0", "eV": {"HSE06": 0.7, "HISS": 0.86, "TASK": 0.4, "r²SCAN": 0.44}, "against Si": {"in the gap": ["HSE06", "HISS", "TASK", "r²SCAN"]}, "in_HSE06": {"both_charges_can_be_the_lowest": true, "mass_weighted_distortion_angstrom_root_u": 39.6, "note": "The two charges differ in their bonds, so the distortion and any relaxation energy include that rebonding, which may have a barrier.", "from the edges of Si, eV": {"over_valence": 0.7, "under_conduction": 0.43}, "from the edges of amorphous HfO₂, eV": {"over_valence": 3.93, "under_conduction": 1.63}, "from the edges of amorphous SiO₂, eV": {"over_valence": 4.56, "under_conduction": 2.91}}}, {"charges": "+1/0", "eV": {"HSE06": 0.31, "HISS": 0.46, "TASK": 0.3, "r²SCAN": 0.14}, "against Si": {"in the gap": ["HSE06", "HISS", "TASK", "r²SCAN"]}, "in_HSE06": {"both_charges_can_be_the_lowest": false, "from the edges of Si, eV": {"over_valence": 0.31, "under_conduction": 0.81}, "from the edges of amorphous HfO₂, eV": {"over_valence": 3.54, "under_conduction": 2.01}, "from the edges of amorphous SiO₂, eV": {"over_valence": 4.17, "under_conduction": 3.3}, "at the fixed atoms of charge +1": {"vertical_level_eV": 1.19, "relaxation_energy_eV": 0.87}, "eV in a cell of twice the area": 0.29}}], "U = E(q+1) + E(q−1) − 2E(q), in eV, by q": {"+1": {"r²SCAN": -0.6}}, "charge_states": [{"charge": "+2", "formation_energy_eV": {"HSE06": 5.01, "HISS": 5.06, "r²SCAN": 5.81}, "in_HSE06": {"net_spin_moment_mu_B": 0, "atoms": [{"atom": "Hf174", "bonds_angstrom": {"O172": 1.999, "O125": 2.013, "O270": 2.053, "O244": 2.189, "O195": 2.195, "O263": 2.202}, "iao_charge": 1.55, "iao_charge_in_the_clean_stack": 1.59}, {"atom": "Hf204", "bonds_angstrom": {"O288": 1.962, "O240": 1.988, "O219": 2.004, "O226": 2.192, "O280": 2.245, "O145": 2.386, "O192": 2.708}, "iao_charge": 1.57, "iao_charge_in_the_clean_stack": 1.59}, {"atom": "Hf123", "bonds_angstrom": {"O265": 2.026, "O142": 2.065, "O218": 2.075, "O270": 2.125, "O261": 2.153, "O247": 2.197}, "iao_charge": 1.62, "iao_charge_in_the_clean_stack": 1.61}, {"atom": "Hf126", "bonds_angstrom": {"O137": 1.888, "O227": 1.976, "O219": 2.028, "O188": 2.141, "O187": 2.247}, "iao_charge": 1.58, "iao_charge_in_the_clean_stack": 1.55}, {"atom": "O133", "bonds_angstrom": {"Si224": 1.649, "Hf202": 2.171, "Hf206": 2.183}, "bond_angles_degrees": [97.2, 119.9, 139.8], "iao_charge": -0.86, "iao_charge_in_the_clean_stack": -0.88}, {"atom": "O137", "bonds_angstrom": {"Hf126": 1.888, "Hf148": 2.022}, "bond_angles_degrees": [109.6], "iao_charge": -0.7, "iao_charge_in_the_clean_stack": -0.8}, {"atom": "Hf141", "bonds_angstrom": {"O149": 2.03, "O151": 2.071, "O179": 2.098, "O246": 2.12, "O167": 2.13, "O233": 2.262}, "iao_charge": 1.59, "iao_charge_in_the_clean_stack": 1.58}, {"atom": "O244", "bonds_angstrom": {"Hf122": 2.059, "Hf268": 2.101, "Hf174": 2.189}, "bond_angles_degrees": [96.3, 99.1, 139.3], "iao_charge": -0.78, "iao_charge_in_the_clean_stack": -0.76}], "distances_across_the_defect_angstrom": {"Hf174–Hf123": 4.03, "Hf204–Hf123": 5.04, "Hf174–Hf204": 6.88}, "new_bonds_angstrom": {"O121–Hf239": 2.48, "O145–Hf204": 2.39, "Hf174–O195": 2.19, "Hf174–O244": 2.19, "O192–Hf204": 2.71, "Hf204–O226": 2.19, "Hf204–O280": 2.24, "O261–Hf268": 2.5}, "broken_bonds_angstrom": {"Hf126–O133": 3.32, "O137–Hf204": 4.26, "Hf141–O244": 2.87, "O173–Hf208": 3.04, "Hf174–O279": 3.74, "O192–Hf266": 2.88, "Hf202–O226": 3.41, "Hf239–O273": 3.06}, "largest_move_of_a_host_atom_angstrom": {"within 5 Å": 2.1, "beyond": 1.03}, "included_correction_for_periodic_images_eV": -0.6, "near_atoms_angstrom": {"O270": [2.08, -0.96], "Hf123": [1.99, -1.39, -0.83], "O142": [0.24, -2.41, -1.21], "O288": [-2.54], "O240": [0.55, -0.87, 2.86], "O125": [-0.07, 1.49, -2.66], "O128": [-2.71, -0.06, -1.42], "O137": [-0.75, 2.05, 2.19], "Hf174": [1.19, 2.51, -1.47], "O247": [1.73, -2.73, 0.89], "O172": [0.61, 3.4, 0.22], "O277": [-1.16, -3.47], "O261": [3.67, -0.88, 0.41], "Hf283": [-3.43, 1.66, -0.49], "O227": [-3.52, 0.84, 1.45], "Hf204": [-0.99, -2.09, 3.17], "Hf168": [0.07, -3.92, 0.25], "O265": [2.35, -1.45, -2.83], "O279": [-2.15, 3.34, -0.02], "Hf126": [-2.38, 1.45, 2.94], "O219": [-1.92, -0.39, 3.67], "Hf268": [4.06, 1.34, -0.68], "Hf148": [-0.95, 3.98, 1.6], "O244": [3.09, 3.2, -0.63], "O218": [3.46, -2.85, -1.01], "O263": [-0.12, 4.01, -2.4], "O226": [-3.01, -2.92, 2.94], "O188": [-2.77, 3.52, 2.55], "Hf122": [2.36, 4.55, 0.75], "O195": [1.98, 3.6, -3.2], "O192": [0.19, -1.11, 5.4], "O280": [0.31, -3.53, 4.3], "O149": [-5.1, 2.8, -0.63], "Hf206": [4.32, 2.5, 3.08], "O187": [-3.25, 1.28, 5.0], "O145": [-1.73, -2.53, 5.39], "O246": [3.92, -4.99, 0.62], "O151": [-3.79, 5.23, -1.47], "O167": [-4.27, -4.98, 1.11], "O233": [5.23, 3.86, 1.78], "Hf202": [-4.26, 4.8, 2.81], "O179": [4.53, 5.07, -2.13], "Si224": [-3.82, 2.76, 5.39], "O133": [-4.86, 3.25, 4.21], "Hf141": [-5.42, 4.78, -0.28]}}, "higher_forms_without_the_electronic_search": {"HSE06": [{"eV_higher": 0.25, "net_spin_moment_mu_B": 0, "new_bonds_angstrom": {"O124–Hf150": 2.81, "O137–Hf174": 2.05, "O145–Hf204": 2.36, "O192–Hf204": 2.81, "Hf204–O226": 2.2, "Hf204–O280": 2.22}, "broken_bonds_angstrom": {"Hf126–O133": 3.6, "O137–Hf148": 3.12, "O137–Hf204": 3.96, "Hf202–O226": 3.39}}], "r²SCAN": [{"eV_higher": 0.15, "net_spin_moment_mu_B": 0, "new_bonds_angstrom": {"O124–Hf150": 2.81, "O137–Hf174": 2.05, "O145–Hf204": 2.38, "O192–Hf204": 2.8, "Hf204–O226": 2.21, "Hf204–O280": 2.22}, "broken_bonds_angstrom": {"Hf126–O133": 3.61, "O137–Hf148": 3.13, "O137–Hf204": 3.95, "Hf202–O226": 3.38}}, {"eV_higher": 0.56, "net_spin_moment_mu_B": 0, "new_bonds_angstrom": {"O137–Hf174": 2.16, "Hf204–O247": 2.45}, "broken_bonds_angstrom": {"Hf126–O133": 3.13, "O137–Hf148": 3.46}}]}}, {"charge": "+1", "formation_energy_eV": {"HSE06": 6.1, "HISS": 6.32, "r²SCAN": 6.55}, "in_HSE06": {"net_spin_moment_mu_B": 1, "atoms": [{"atom": "Hf174", "bonds_angstrom": {"O125": 2.009, "O172": 2.02, "O270": 2.023, "O263": 2.132, "O279": 2.371}, "iao_charge": 1.38, "iao_charge_in_the_clean_stack": 1.59}, {"atom": "Hf204", "bonds_angstrom": {"O240": 1.885, "O219": 1.945, "O288": 2.074, "O137": 2.143}, "bond_angles_degrees": [77.5, 97.3, 98.5, 102.7, 103.5, 159.2], "iao_charge": 1.42, "iao_charge_in_the_clean_stack": 1.59}, {"atom": "Hf123", "bonds_angstrom": {"O265": 2.018, "O218": 2.063, "O142": 2.087, "O261": 2.105, "O270": 2.193, "O247": 2.226}, "iao_charge": 1.53, "iao_charge_in_the_clean_stack": 1.61}], "distances_across_the_defect_angstrom": {"Hf174–Hf204": 3.73, "Hf174–Hf123": 3.76, "Hf204–Hf123": 4.03}, "largest_move_of_a_host_atom_angstrom": {"within 5 Å": 0.34, "beyond": 0.18}, "hirshfeld_spins": {"Hf174": 0.37, "Hf204": 0.31}, "hyperfine_couplings_MHz": [{"atom": "Hf174", "isotope": "Hf-177", "isotropic": 365.5, "principal_values": [352.2, 355.1, 389.2]}, {"atom": "Hf204", "isotope": "Hf-177", "isotropic": 219.4, "principal_values": [202.3, 204.9, 250.8]}, {"atom": "O137", "isotope": "O-17", "isotropic": -22.3, "principal_values": [-31.3, -18.0, -17.6]}, {"atom": "O128", "isotope": "O-17", "isotropic": -16.1, "principal_values": [-21.4, -13.4, -13.4]}], "localised_orbitals": [{"eV": -1.12, "spin": "up", "filling": 1.0, "share_on_the_near_atoms": 0.87, "largest_shares": {"Hf174": 0.31, "Hf204": 0.26, "O137": 0.07, "O270": 0.05}}, {"eV": 0.99, "spin": "down", "filling": 0.0, "share_on_the_near_atoms": 0.82, "largest_shares": {"Hf174": 0.28, "Hf204": 0.23, "O137": 0.05, "O270": 0.05}}, {"eV": 1.96, "spin": "up", "filling": 0.0, "share_on_the_near_atoms": 0.67, "largest_shares": {"Hf174": 0.24, "Hf204": 0.08, "Hf123": 0.08, "O270": 0.07}}, {"eV": 2.28, "spin": "up", "filling": 0.0, "share_on_the_near_atoms": 0.47, "largest_shares": {"Hf174": 0.18, "Hf182": 0.08, "Hf204": 0.07, "Hf126": 0.05}}], "included_correction_for_periodic_images_eV": -0.16, "near_atoms_angstrom": {"Hf204": [-0.87, -0.36, 1.86], "Hf174": [0.25, 1.98, -0.81], "O270": [1.91, 0.83, -0.8], "Hf123": [1.96, -1.36, -0.84], "O142": [0.19, -2.43, -1.17], "O240": [0.81, -0.5, 2.72], "O288": [-2.31, 1.25], "O125": [-0.28, 1.33, -2.64], "O137": [-1.13, 1.75, 2.12], "O128": [-2.79, -0.05, -1.55], "O247": [1.63, -2.64, 0.95], "O172": [0.74, 3.28, 0.66], "O279": [-1.8, 3.03, -0.23], "O261": [3.58, -0.88, 0.41], "O277": [-0.58, -3.53], "Hf168": [0.05, -3.85, 0.36], "O265": [2.29, -1.42, -2.83], "Hf283": [-3.48, 1.66, -0.68], "O219": [-2.1, -0.27, 3.36], "O263": [0.09, 3.74, -2.01], "O218": [3.38, -2.85, -1.0]}}, "change of HSE06's formation energy in a cell of twice the area, eV": 0.03, "higher_forms_without_the_electronic_search": {"HSE06": [{"eV_higher": 0.04, "net_spin_moment_mu_B": 1, "new_bonds_angstrom": {"Hf174–O244": 2.22}, "broken_bonds_angstrom": {"Hf141–O244": 3.22, "Hf174–O279": 3.22}}], "r²SCAN": [{"eV_higher": 0.06, "net_spin_moment_mu_B": 1, "new_bonds_angstrom": {"Hf174–O244": 2.24}, "broken_bonds_angstrom": {"Hf141–O244": 3.22, "Hf174–O279": 3.19}}]}}, {"charge": "0", "formation_energy_eV": {"HSE06": 6.41, "HISS": 6.78, "r²SCAN": 6.68}, "in_HSE06": {"net_spin_moment_mu_B": 0, "atoms": [{"atom": "Hf174", "bonds_angstrom": {"O270": 1.975, "O125": 2.009, "O172": 2.029, "O263": 2.349, "O279": 2.62, "Hf204": 3.518}, "iao_charge": 1.16, "iao_charge_in_the_clean_stack": 1.59}, {"atom": "Hf204", "bonds_angstrom": {"O240": 1.892, "O219": 2.016, "O288": 2.079, "O137": 2.218, "Hf174": 3.518}, "iao_charge": 1.34, "iao_charge_in_the_clean_stack": 1.59}, {"atom": "Hf123", "bonds_angstrom": {"O265": 2.035, "O218": 2.085, "O142": 2.093, "O261": 2.114, "O270": 2.181, "O247": 2.23}, "iao_charge": 1.48, "iao_charge_in_the_clean_stack": 1.61}], "distances_across_the_defect_angstrom": {"Hf174–Hf204": 3.52, "Hf174–Hf123": 3.56, "Hf204–Hf123": 3.9}, "largest_move_of_a_host_atom_angstrom": {"within 5 Å": 0.24, "beyond": 0.15}, "localised_orbitals": [{"eV": -0.33, "spin": "both", "filling": 1.0, "share_on_the_near_atoms": 0.9, "largest_shares": {"Hf174": 0.34, "Hf204": 0.27}}, {"eV": 2.1, "spin": "both", "filling": 0.0, "share_on_the_near_atoms": 0.74, "largest_shares": {"Hf174": 0.18, "Hf123": 0.13, "Hf204": 0.11, "Hf283": 0.07}}], "included_correction_for_periodic_images_eV": 0.0, "near_atoms_angstrom": {"Hf204": [-0.8, -0.33, 1.76], "Hf174": [0.34, 1.82, -0.78], "O270": [2.04, 0.81, -0.86], "Hf123": [1.94, -1.36, -0.8], "O142": [0.22, -2.48, -1.21], "O240": [0.84, -0.48, 2.69], "O288": [-1.25, -2.29, 1.24], "O125": [-0.23, 1.31, -2.64], "O137": [-1.1, 1.83, 2.2], "O128": [-2.81, -0.07, -1.55], "O247": [1.62, -2.68, 0.97], "O172": [0.74, 3.24, 0.61], "O279": [-1.86, 3.11, -0.18], "O261": [3.58, -0.94, 0.46], "O277": [-0.59, -1.22, -3.53], "Hf283": [-3.42, 1.65, -0.63], "Hf168": [0.04, -3.86, 0.35], "O265": [2.29, -1.42, -2.81], "O219": [-2.06, -0.24, 3.34], "O263": [0.05, 3.77, -2.05], "O218": [3.37, -2.86, -0.98]}}, "change of HSE06's formation energy in a cell of twice the area, eV": 0.01}], "to_add_to_HSE06's_formation_energies_eV": {"with O from amorphous HfO₂ that is in equilibrium with the element Hf": -5.2, "with O from amorphous SiO₂ that is in equilibrium with the element Si": -4.29}, "charges_tried_and_not_held": {"HSE06": {"−1": "an electron lay in the stack's own empty states, wholly or in part"}, "r²SCAN": {"−1": "an electron lay in the stack's own empty states, wholly or in part"}}, "agreement_of_the_functionals": {"formation_energies_of_one_sign": "3 of 3"}, "run_times": ["r²SCAN relaxation in our DFT code, 9 runs (288 to 289 atoms): 156 to 1,584 s each on 16 vCPUs (AMD EPYC, Intel Xeon, Intel Xeon 6975P-C).", "search of the defect's forms with the learned potential PET-MAD, 2 runs (288 atoms): 627 to 1,046 s each on 16 vCPUs (AMD EPYC).", "r²SCAN single point with a search for lower states in our DFT code, 3 runs (288 to 289 atoms): 184 to 871 s each on 32 vCPUs (AMD EPYC, Intel Xeon).", "r²SCAN rough single points on the proposed forms in our DFT code, 2 runs (288 atoms): 62 to 125 s each on 16 vCPUs (AMD EPYC).", "relaxations with a learned potential, and not DFT, 5 runs (288 atoms): 6 to 18 s each on one shared H100.", "r²SCAN relaxation in our DFT code, 3 runs (288 to 289 atoms): 17 to 22 s each on one H100.", "r²SCAN single point with a search for lower states in our DFT code, 2 runs (288 atoms): 19 to 20 s each on one H100.", "HSE06 relaxation in our DFT code (289 atoms): 481 s on 32 vCPUs (AMD EPYC).", "HSE06 single point with a search for lower states in our DFT code, 5 runs (288 to 289 atoms): 74 to 351 s each on one H100.", "HSE06 relaxation in our DFT code, 9 runs (288 to 577 atoms): 25 to 149 s each on one H100.", "HISS single point with a search for lower states in our DFT code, 3 runs (288 atoms): 93 to 108 s each on one H100.", "HISS single point with a search for lower states in our DFT code (289 atoms): 100 s on one H200.", "TASK single point with a search for lower states in our DFT code, 3 runs (288 atoms): 20 to 38 s each on one H100.", "TASK single point with a search for lower states in our DFT code (289 atoms): 215 s on 32 vCPUs (AMD EPYC).", "HSE06 relaxation in our DFT code (578 atoms): 81 s on one H200."]}